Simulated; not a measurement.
{"formula": "CoBr2·6H2O", "space_group": "C2/m", "property": "magnetic ground state among collinear orders", "method": {"name": "r²SCAN+U+rVV10 (U = 2.3 eV on Co)", "program": "dft", "known_error": "On oxides and halides with a U in our tests, it told rightly whether a magnet has a net moment or is an antiferromagnet in 158 of 184, missed measured ordered moments by 0.3 μB on average, and gave an order to 10 of 11 that really have none. Its competing phases and elements may have used any of our builds. Put on one zero, their energies agreed within 0.13 meV per atom in nine of ten, but about one magnetic run in fifty ended in another state."}, "notes": ["The moments are spins alone, and a site's is that within a sphere whose radius is about 0.4 of its atom's shortest bond.", "In our tests on oxides, the gap in r²SCAN with a U missed measured ones by 0.5 eV on average, and was about as often too wide as too narrow."], "caution": "Some of these results are doubtful; see the notes after them.", "structure": {"cell": {"a": 10.941, "b": 7.08, "c": 6.723, "beta": 125.88}, "sites": [["Co", "2a", 0, 0, 0], ["O", "4i", 0.2941, 0, 0.7073], ["O", "8j", 0.0411, 0.201, 0.2567], ["H", "4i", 0.1941, 0, 0.5524], ["H", "4i", 0.279, 0, 0.8373], ["H", "8j", 0.0456, 0.2599, 0.7616], ["H", "8j", 0.1072, 0.3068, 0.2787], ["Br", "4i", 0.2862, 0, 0.1846]], "relaxed_in": "r²SCAN+U+rVV10 (U = 2.3 eV on Co)", "starting_structure": "a calculated one from the Materials Project"}, "values": {"magnetic_order": "antiferromagnetic", "kind_of_order_is_decided_in_this_method": true, "net_moment_μB_per_formula_unit": 0.0, "site_moments_μB": {"Co": [2.61, -2.61]}, "list_of_orders": [{"order": "the ground state's order (spins opposed in all of the Co–Co pairs at 6.52 Å, none at 6.67 Å and all at 6.72 Å)", "energy_meV_per_magnetic_atom": -1.7}, {"order": "spins opposed in all of the Co–Co pairs at 6.52 Å, all at 6.67 Å and none at 6.72 Å", "energy_meV_per_magnetic_atom": -1.5}, {"order": "spins opposed in half of the Co–Co pairs at 6.52 Å, half at 6.67 Å and none at 6.72 Å", "energy_meV_per_magnetic_atom": -1.0}, {"order": "spins opposed in half of the Co–Co pairs at 6.52 Å, half at 6.67 Å and all at 6.72 Å", "energy_meV_per_magnetic_atom": -0.7}, {"order": "parallel spins", "energy_meV_per_magnetic_atom": 0}]}, "ground_state": {"method": "r²SCAN+U+rVV10", "program": "dft", "energy_above_hull_meV_per_atom": 0}, "notes_on_the_results": {"notes": ["By their coarse meshes of k-points, the list's energies can be several meV off.", "Spins are opposed in all of the Co–Co pairs at 6.52 Å and in none at 6.67 Å. With its spins parallel, the net moment is 3.00 μB per formula unit, which counts the spin outside the spheres too.", "This is the lowest state found from seven collinear starts. The list's distances and energies, per Co, are from rougher runs with fewer k-points, on the structure relaxed from parallel spins. With the full k-points, and relaxed only where that promised a gain, this state lies 1.7 meV per Co below parallel spins. Relaxing this order promised next to no gain, so its structure is the one to which the parallel start relaxed. The list leaves out further states, from −0.2 up.", "The electrons with a U may settle in several states, and this is the lowest that a search found in this cell."]}}